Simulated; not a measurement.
{"material": "amorphous Ge₂₁As₉Se₇₀", "nominal_atomic_percent": {"As": 9.0, "Ge": 21.0, "Se": 70.0}, "how_its_cells_were_made": "A learned potential (a NEP) cooled 6 melts of about 100 atoms (starting temperature 1200 K) at 0.7 K/ps, under 0.3 GPa, and another, PET-MAD, annealed them. VASP, in r²SCAN+rVV10 without spin, then relaxed each glass's atoms and volume at 0 K. The melts were cooled under a load, which was chosen to bring six trial glasses near their measured densities. So fast a quench leaves more disorder than a real glass has, and the composition may really crystallise or unmix.", "cell": "Number 6 of 6. One cell's values scatter about the glass's.", "atoms_in_the_cell": {"As": 10, "Ge": 21, "Se": 71}, "structure": {"method": "A learned potential's quench, last relaxed in r²SCAN+rVV10 by our DFT code.", "cubic_cell_side_angstrom": 14.629, "positions_angstrom": {"As": [[4.15, 0.7, 9.43], [7.41, 10.8, 5.88], [7.09, 0.49, 2.58], [7.61, 9.28, 13.31], [13.42, 6.35, 14.31], [3.43, 10.84, 5.06], [12.84, 4.58, 5.79], [14.07, 3.03, 8.89], [4.94, 0.12, 13.3], [3.36, 5.98, 3.55]], "Ge": [[8.06, 0.15, 6.12], [10.36, 5.58, 3.34], [14.55, 12.2, 6.21], [6.06, 5.5, 10.32], [10.14, 9.07, 4.98], [6.5, 13.04, 8.19], [12.18, 8.33, 8.0], [0.51, 6.26, 12.55], [3.73, 7.93, 11.68], [0.83, 9.32, 6.65], [12.3, 4.37, 11.58], [2.03, 12.2, 0.12], [9.7, 6.79, 10.04], [6.67, 2.47, 11.77], [4.41, 9.36, 0.09], [8.08, 3.06, 4.16], [13.25, 12.37, 13.51], [2.2, 0.65, 0.82], [9.66, 12.49, 13.1], [11.23, 13.35, 1.71], [1.71, 4.32, 0.72]], "Se": [[1.62, 4.86, 6.78], [2.22, 13.4, 2.25], [11.62, 7.38, 4.22], [9.99, 5.52, 1.01], [0.23, 6.01, 1.54], [1.76, 14.19, 13.37], [2.04, 4.47, 13.01], [6.58, 10.02, 0.75], [13.83, 5.87, 10.61], [10.04, 9.09, 10.51], [0.65, 2.29, 1.46], [8.2, 5.41, 4.39], [7.4, 7.31, 9.64], [8.84, 13.51, 7.97], [3.81, 6.14, 10.08], [5.32, 13.4, 10.24], [0.38, 4.73, 4.76], [10.92, 6.29, 8.07], [9.67, 10.5, 3.16], [7.96, 8.44, 5.7], [3.4, 3.5, 6.15], [11.85, 3.76, 3.75], [10.22, 14.33, 11.66], [11.43, 10.92, 13.13], [12.6, 13.49, 6.1], [12.48, 2.25, 10.55], [4.28, 1.87, 11.62], [4.87, 7.77, 3.06], [12.34, 9.28, 10.16], [0.03, 10.88, 0.05], [5.72, 14.59, 6.55], [11.32, 10.14, 6.73], [1.91, 14.55, 9.83], [11.34, 0.56, 3.24], [3.85, 4.43, 1.77], [0.04, 10.38, 4.67], [4.86, 5.14, 5.27], [0.22, 11.01, 8.23], [12.81, 4.05, 13.89], [14.28, 7.4, 7.33], [13.79, 13.33, 11.37], [1.81, 13.65, 5.86], [4.4, 1.57, 0.51], [8.26, 13.61, 4.06], [9.07, 13.13, 0.7], [5.66, 10.98, 4.24], [13.4, 14.62, 4.15], [4.9, 9.78, 11.06], [10.05, 5.19, 11.75], [7.31, 0.89, 13.37], [0.64, 1.01, 8.16], [6.01, 3.67, 8.76], [12.81, 14.26, 0.21], [1.39, 8.35, 11.84], [3.62, 11.09, 13.28], [6.57, 4.7, 12.51], [4.47, 7.17, 13.81], [7.66, 2.26, 9.65], [6.12, 10.72, 7.91], [9.14, 2.23, 6.13], [11.85, 11.2, 2.53], [7.8, 11.42, 12.15], [3.1, 8.72, 6.29], [3.19, 9.17, 2.13], [9.67, 8.9, 14.55], [12.89, 2.42, 6.88], [5.92, 2.12, 3.99], [3.33, 12.27, 7.01], [11.7, 13.09, 10.33], [8.8, 2.16, 2.08], [8.39, 7.26, 1.11]]}}, "density": {"method": "The volume that VASP's r²SCAN+rVV10 gave after the learned potential's quench.", "known_error": "It was about 4% under the measured density in 32 chalcogenide glasses and films.", "g_per_cm3": 4.18}, "thermal_conductivity": {"method": "Calculated by the harmonic theory of Allen and Feldman, in r²SCAN+rVV10 without spin, by our plane-wave PAW DFT code. That relaxed the cell's atoms again at its volume, to 0.003 eV/Å, and found its force constants by perturbation theory, at 300 eV and Γ. They were interpolated to 4×4×4 wavevectors, with the long-ranged forces of the Born charges. A mode's diffusivity sums its couplings to the others by the heat flux, and we gave that sum's delta function a Gaussian's standard deviation of 0.38 meV, which is four spacings of the lower half of the modes. The modes have Bose–Einstein statistics, and the structure is frozen at every temperature. Anharmonicity, the long free paths of sound waves, any electrons' heat and a film's interfaces are left out.", "known_error": "It usually reads low, and it failed its check on changes. For about 35 chalcogenide glasses and films at room temperature, it gave a median of about 0.75 of the measured value, and 0.6 to 1.15 for eight in ten. Most bulk selenides read about 0.7, as did Ge₂Sb₂Te₅, the best-measured film, while one laboratory's films and two Te-rich glasses mostly read high. It followed the changes among bulk Ge–Ga–Se glasses, but among like tellurides it did worse than assuming none. Other temperatures are unchecked, and many such glasses soften or crystallise below 600 K.", "at_300_k_w_per_m_k": 0.14, "along_x_y_and_z_at_300_k_w_per_m_k": [0.156, 0.15, 0.113], "by_temperature_w_per_m_k": {"100 K": 0.124, "150 K": 0.132, "200 K": 0.136, "250 K": 0.139, "300 K": 0.14, "400 K": 0.141, "500 K": 0.142, "600 K": 0.142}}, "dielectric_response": {"method": "Perturbation theory in r²SCAN+rVV10 by our DFT code, on one shifted k-point, with the ions' part from the harmonic modes at Γ. One soft mode can dominate that part in a cell.", "known_error": "These weren't checked against measurements, and defect levels in a quenched cell's gap can inflate them. In 99 chalcogenide cells the electronic constant was a median 6% above that of a method in VASP, and the static one 9%.", "electronic_dielectric_constant": 6.51, "static_dielectric_constant": 9.35, "mean_born_charges_e": {"As": 1.66, "Ge": 2.38, "Se": -0.94}}, "run_times": ["r²SCAN+rVV10 relaxation, perturbation theory with a field and Allen–Feldman sums in our DFT code (102 atoms): 1,251 s on 16 vCPUs (AMD EPYC)."]}